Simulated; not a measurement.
{"formula": "K2Zn3ScF12", "space_group": "R-3m", "property": "plasma frequency and Fermi velocity", "method": {"name": "r²SCAN", "program": "The DFT code and BoltzTraP2 26.3.1", "known_error": "In our tests on 28 metals, its plasma frequencies missed the measured ones by 13% in the median and were mostly too high, most of all in the magnets Fe and FeSn, at 1.7 and 2.6 times the measured."}, "notes": ["BoltzTraP2 interpolated the bands from 231 irreducible k-points. The sums over the Fermi surface are at 300 K, without spin–orbit coupling. The plasma frequency is Drude's, unscreened. All electrons are taken to have one mean free path λ, which isn't calculated. Correlations that make electrons heavier are left out."], "caution": "Some of these results are doubtful; see the notes after them.", "values": {"plasma_frequency_eV": 1.3, "rms_fermi_velocity_1e5_m_per_s": 2.19, "resistivity_times_mean_free_path_1e-16_ohm_m2": 64.6, "lowest_plasma_frequency_eV": 0.1, "highest_plasma_frequency_eV": 1.59, "resistivity_times_mean_free_path_along_best_axis_1e-16_ohm_m2": 43.2, "resistivity_times_mean_free_path_along_worst_axis_1e-16_ohm_m2": null}, "structure": {"cell": {"a": 7.203, "c": 18.558}, "sites": [["K", "6c", 0, 0, 0.3921], ["Zn", "9d", 0.5, 0, 0.5], ["Sc", "3a", 0, 0, 0], ["F", "18h", 0.133, 0.867, 0.185], ["F", "18h", 0.1352, 0.8648, 0.9409]], "relaxed_in": "r²SCAN", "starting_structure": "a calculated one from the Alexandria database"}, "ground_state": {"method": "r²SCAN", "program": "dft", "energy_above_hull_meV_per_atom": 45, "magnetic_order": "none"}, "notes_on_the_results": {"notes": ["The plasma frequency is 1.59 eV in the ab plane and 0.10 along c, with a root mean square of 1.30. On their own k-mesh, these sums have 0.21 states per eV and atom at the Fermi level.", "The resistivity times λ is 43.2 × 10⁻¹⁶ Ω m² in the ab plane and 6900 along c, with a harmonic mean of 64.6. A product of over 999 isn't given as a value, since it is only rough, and the k-mesh's noise can make it far too low.", "A plasma frequency under 0.2 eV may be mostly the k-mesh's noise.", "The remaining notes are on the crystal's structure and ground state.", "The ground state's Fermi level lies about 0.4 eV below a gap of about 5.4 eV, with 1 hole between them for every 18 atoms.", "By the formula's charges, its anions' p bands have holes, which r²SCAN tends to spread too far. A real crystal would probably trap those, on single anions or between two, and so have a gap."]}, "run_times": {"this_property": ["r²SCAN single point with band energies, 5 runs (18 atoms, 196 k-points): from 8 s (bands at 40 k-points) to 26 s (bands at 320 k-points) on 16 vCPUs (Intel Xeon), summing to 97 s.", "BoltzTraP2, band interpolation and Boltzmann transport, 3 runs (18 atoms, 3 bands): from 2 s (40 irreducible k-points) to 2 s (231 irreducible k-points) on 4 vCPUs (AMD EPYC), summing to 6 s.", "Together these used 26 vCPU-minutes."]}}